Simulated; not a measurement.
{"formula": "BeSiN2", "space_group": "Pna2_1", "property": "relaxed structure and ground state", "method": {"name": "HSEsol", "program": "dft", "in_general": "The crystal is relaxed with density functional theory in a plane-wave PAW code, using HSEsol, a hybrid of PBEsol with a quarter of exact exchange at short range, with spin. DFT starts from a learned potential's guess (PET-MAD or PET-OMat) where that lies near the starting structure, and from the starting structure too where the guess goes far. A few collinear magnetic orders are tried wherever a moment survives, and the relaxation keeps the starting symmetry unless such an order lowers it. All this is at 0 K, for perfectly ordered crystals, without zero-point energy, spin–orbit coupling, a Hubbard U or long-range dispersion forces. Here r²SCAN relaxes each crystal first and searches its magnetic orders. HSEsol then relaxes it again on a coarser k-mesh, and its energy is corrected to the usual mesh by the change that r²SCAN shows between the two. In HSE06, where we tested it, that leaves an error of about 2 meV per atom in an insulator, and up to 20 in a metal. Where both functionals give a crystal no moments and a gap of over 0.15 eV, and r²SCAN shows that the coarser mesh displaces its structure, that is corrected in the same way.", "caveats": ["HSEsol keeps HSE06's screening length, which HSE06's authors chose partly by its agreement with 13 solids' measured band gaps, and this crystal may have been among them."]}, "structure": {"cell": {"a": 4.945, "b": 5.708, "c": 4.642}, "sites": [["Be", "4a", 0.0829, 0.1252, 0], ["Si", "4a", 0.0856, 0.6251, -0.0006], ["N", "4a", 0.084, 0.1276, 0.379], ["N", "4a", 0.0795, 0.6225, 0.3747]], "relaxed_in": "HSEsol", "starting_structure": "a measured one from the Crystallography Open Database", "before_relaxation": {"space_group": "Pna2_1", "cell": {"a": 4.977, "b": 5.747, "c": 4.674}, "sites": [["Be", "4a", 0.083, 0.125, 0], ["Si", "4a", 0.083, 0.625, 0], ["N", "4a", 0.083, 0.125, 0.376], ["N", "4a", 0.083, 0.625, 0.376]]}}, "values": {"volume_Å3_per_atom": 8.19, "density_g_per_cm3": 3.3, "formation_energy_eV_per_atom": -1.425, "band_gap_eV": 6.37, "least_direct_gap_eV": 6.55, "magnetic_order": "none"}, "measured": ["Measured at an unlisted temperature: a = 4.977 Å, b = 5.747 Å and c = 4.674 Å (Eckerlin, Zeitschrift für anorganische und allgemeine Chemie 353, 225, 1967; COD 1535904). The relaxed volume is 2.0% smaller. In the measured cell, the relaxed fractional coordinates put every atom within 0.03 Å of its measured place."], "notes_on_the_results": {"notes": ["Relaxed BeSiN₂: space group Pna2_1, 16 atoms in the primitive cell, 8.19 Å³ per atom, 3.30 g/cm³", "Neighbours: Be has 4 N (2 at 1.75, 1 at 1.76 and 1 at 1.77 Å) [BeN₄ tetrahedron]. Si has 4 N (3 at 1.73 and 1 at 1.74 Å) [SiN₄ tetrahedron]. N1 has 2 Si at 1.73 Å and 2 Be at 1.75 and 1.76 Å. N2 has 2 Si at 1.73 and 1.74 Å and 2 Be at 1.75 and 1.77 Å. The shortest Be–Si distance is 2.84 Å, Be–Be 2.85 Å and Si–Si 2.85 Å.", "Formation energy: −1.425 eV per atom, from hcp Be (space group P6_3/mmc), Si (space group Fd-3m) and N₂ molecules.", "Magnetism: no moments.", "r²SCAN had relaxed the crystal to 8.33 Å³ per atom.", "Band gap (HSEsol): 6.37 eV, indirect, from Γ to a point near k = (0, 0.35, 0). The least direct gap is 6.55 eV, at a point near k = (0, 0.28, 0). On this structure r²SCAN's gap is 5.79 eV, and its least direct gap is 5.95 eV. Here k is in the reciprocal axes of the conventional cell."]}, "run_times": {"this_calculation": ["r²SCAN single point, 4 runs (16 atoms): from 6 s (72 k-points, spin-polarised) to 19 s (300 k-points) on 4 vCPUs (AMD EPYC), summing to 41 s.", "r²SCAN relaxation (16 atoms, 72 k-points, 5 steps): 6 s on 4 vCPUs (AMD EPYC).", "HSEsol relaxation (16 atoms, 36 k-points, 5 steps): 56 s on 16 vCPUs (AMD EPYC).", "r²SCAN single point with band energies (16 atoms, 72 k-points, bands at 114 k-points): 8 s on 16 vCPUs (AMD EPYC).", "r²SCAN single point with band energies, 2 runs (16 atoms, 72 k-points): 9 s (bands at 7 k-points) and 13 s (bands at 24 k-points) on 4 vCPUs (AMD EPYC).", "HSEsol single point with band energies (16 atoms, 54 k-points, bands at 3 k-points): 30 s on 16 vCPUs (Intel Xeon).", "Together these used 30 vCPU-minutes."]}}